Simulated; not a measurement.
{"formula": "RbCu2VS4", "space_group": "Ama2", "property": "the gap in a hybrid whose share of exact exchange follows the crystal's screening", "method": {"name": "a dielectric-dependent hybrid, starting from the crystal as relaxed in r²SCAN", "program": "dft", "run_in": "DD-r²SCANH with spin–orbit coupling", "in_general": "DD-r²SCANH is r²SCAN with a share 1/ε∞ of exact exchange at every range. Elements beyond Ni bring spin–orbit coupling, except beside some lanthanides. Zero-point motion, narrowing wide gaps by up to 1 eV, is omitted. Allowing for both, over 39 solids (Riemelmoser et al., 2026, Nat. Commun. 17, 8323) its mean error was 0.1 eV for gaps under 4.5 eV and 0.4 above. HSE06 rivals it only below 2 eV. The DFT code gives the permittivity and the levels, and our own scripts find the band edges among them.", "caveats": ["This hybrid has no fitted number, but its authors chose r²SCAN as its base by agreement with measured band gaps, and this crystal may have been among those compared."]}, "notes": ["The DFT code calculated the crystal as relaxed in r²SCAN, with no atom moved, in the dielectric-dependent hybrid DD-r²SCANH, which here is r²SCAN with 18.5% exact exchange at every range."], "values": {"band_gap_by_DD-r²SCANH_in_eV": 2.55, "excess_of_the_least_direct_gap_over_the_band_gap_by_DD-r²SCANH_in_eV": 0.1, "electronic_permittivity_by_r²SCAN": 5.4}, "structure": {"cell": {"a": 7.404, "b": 18.397, "c": 5.391}, "sites": [["Rb", "4b", 0.25, 0.1826, 0], ["Cu", "4a", 0, 0, 0.2629], ["Cu", "4b", 0.25, 0.396, 0.2464], ["V", "4b", 0.25, 0.3934, 0.7468], ["S", "4b", 0.25, 0.2991, 0.5096], ["S", "4b", 0.25, 0.4927, 0.5137], ["S", "8c", 0.0095, 0.3942, 0.9814]], "relaxed_in": "r²SCAN", "starting_structure": "a measured one from the Crystallography Open Database"}, "notes_on_the_results": {"notes": ["That share is the inverse of the electronic permittivity, which by perturbation theory in r²SCAN is 5.40, the mean of the principal values 4.73, 5.18 and 6.30.", "Band gap in DD-r²SCANH, with spin–orbit coupling: 2.55 eV, indirect, from the zone-boundary point k = (0, 0.5, 0.5) to a point near k = (0.33, 0, 0). The least direct gap is 2.65 eV, at the zone-boundary point k = (0, 0.5, 0.5). Without the coupling the band gap is 2.56 eV. The change that the coupling makes was found on a coarser k-mesh. Here k is in the reciprocal axes of the conventional cell."]}, "run_times": {"this_calculation": ["r²SCAN DFPT permittivity and Born charges with their ground state (16 atoms, 72 k-points, further k-points of its own for the field's response): 27 s on 16 vCPUs (AMD EPYC).", "r²SCAN-based global hybrid single point with band energies, 2 runs (16 atoms): 1.8 min (15 k-points, bands at 6 k-points) and 3.2 min (48 k-points, bands at 1 k-point) on 16 vCPUs.", "r²SCAN+SOC single point with band energies (16 atoms, 24 k-points, with a search for the band edges over many further k-points): 32 s on 16 vCPUs (Intel Xeon).", "r²SCAN-based global hybrid+SOC single point with band energies (16 atoms, 15 k-points, bands at 2 k-points): 4.5 min on 32 vCPUs (Intel Xeon).", "Together these used 4.0 vCPU-hours."]}}